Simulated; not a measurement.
{"material": "amorphous Si₅₁Ti₂₅La₁₈Zr₆ oxide", "nominal_atomic_percent": {"La": 6.19, "O": 65.64, "Si": 17.53, "Ti": 8.59, "Zr": 2.06}, "how_its_cells_were_made": "The learned potential PET-MAD-S 1.6 cooled 6 melts of about 98 atoms (starting temperature 3600 to 4200 K) at 79 to 92 K/ps, with its pressure corrected to DFT's, to 45% of their starting temperature, and then to 300 K in a few ps. VASP, in r²SCAN+rVV10 without spin, then relaxed each glass's atoms and volume at 0 K. Springs kept the hot anions from pairing. So fast a quench leaves more disorder than a real glass has, and the composition may really crystallise or unmix.", "cell": "Number 5 of 6. One cell's values scatter about the glass's.", "atoms_in_the_cell": {"La": 6, "O": 63, "Si": 17, "Ti": 8, "Zr": 2}, "structure": {"method": "A learned potential's quench, last relaxed in r²SCAN+rVV10 by our DFT code.", "cubic_cell_side_angstrom": 10.799, "positions_angstrom": {"La": [[5.7, 10.15, 0.29], [0.74, 2.71, 5.4], [7.87, 10.08, 4.15], [10.66, 7.09, 3.47], [5.41, 3.43, 1.39], [1.02, 10.69, 1.83]], "O": [[0.22, 4.5, 3.68], [9.18, 2.48, 6.18], [0.79, 3.37, 9.49], [4.83, 3.68, 7.16], [8.58, 4.1, 10.15], [6.0, 10.66, 2.56], [5.91, 8.91, 6.86], [1.47, 6.78, 1.34], [2.78, 1.46, 5.45], [8.58, 7.2, 7.71], [0.59, 7.58, 7.73], [10.4, 8.43, 1.46], [6.27, 7.59, 0.98], [7.53, 1.56, 0.32], [10.23, 0.4, 5.35], [2.46, 6.24, 3.44], [1.18, 9.59, 6.31], [3.07, 7.9, 8.45], [7.13, 2.49, 7.69], [0.75, 4.89, 7.41], [0.77, 5.94, 9.85], [4.45, 1.5, 0.26], [9.45, 7.92, 9.99], [2.78, 4.13, 5.51], [3.47, 9.86, 6.88], [7.94, 4.74, 6.79], [4.07, 5.84, 1.48], [4.28, 10.33, 4.46], [9.0, 0.54, 2.56], [0.48, 1.24, 7.77], [4.56, 1.94, 3.26], [10.11, 0.72, 0.21], [7.01, 6.9, 5.67], [1.63, 6.76, 5.69], [7.73, 10.75, 6.67], [0.94, 2.08, 2.97], [9.84, 6.14, 5.81], [3.02, 4.85, 8.94], [8.27, 8.06, 3.05], [4.2, 7.24, 5.78], [3.5, 1.81, 8.65], [4.05, 8.01, 10.79], [6.65, 3.02, 5.15], [7.44, 9.15, 8.9], [2.01, 4.19, 1.72], [3.42, 10.54, 1.96], [5.79, 3.25, 9.55], [9.67, 8.7, 5.12], [5.04, 1.16, 6.31], [9.75, 9.79, 8.0], [0.88, 9.41, 3.75], [3.59, 10.24, 9.75], [5.52, 6.32, 7.78], [9.13, 1.65, 8.86], [5.93, 0.3, 8.66], [5.46, 5.59, 10.3], [1.75, 1.1, 10.53], [1.5, 8.87, 10.4], [8.01, 9.87, 0.67], [4.73, 4.78, 4.08], [9.31, 6.02, 1.17], [10.17, 3.55, 1.34], [7.48, 4.14, 1.71]], "Si": [[1.37, 4.77, 8.95], [8.87, 4.47, 0.95], [3.28, 1.04, 10.05], [7.73, 3.19, 6.32], [2.5, 5.72, 1.92], [6.72, 10.03, 7.72], [2.98, 8.73, 9.79], [8.31, 6.26, 6.45], [4.99, 6.77, 0.47], [4.49, 0.28, 3.03], [0.42, 6.35, 6.73], [5.65, 7.34, 6.53], [3.75, 0.22, 5.84], [0.11, 9.72, 5.14], [8.94, 8.52, 8.58], [0.6, 3.56, 2.42], [8.69, 0.54, 0.98]], "Ti": [[5.2, 2.01, 8.01], [0.35, 7.48, 10.78], [2.33, 8.32, 6.81], [7.7, 2.66, 9.55], [0.21, 1.68, 9.5], [4.84, 4.86, 8.65], [3.4, 5.71, 4.88], [9.53, 0.67, 7.19]], "Zr": [[4.55, 2.99, 5.09], [8.33, 7.89, 1.15]]}}, "density": {"method": "The volume that VASP's r²SCAN+rVV10 gave after the learned potential's quench.", "known_error": "It was 4% from the measured density (root mean square) in 45 oxide glasses and dense films.", "g_per_cm3": 3.8}, "thermal_conductivity": {"method": "Calculated by the harmonic theory of Allen and Feldman, in r²SCAN+rVV10 without spin, by our plane-wave PAW DFT code. That relaxed the cell's atoms again at its volume, to 0.003 eV/Å, and found its force constants by perturbation theory, at 500 eV and Γ. They were interpolated to 4×4×4 wavevectors, with the long-ranged forces of the Born charges. A mode's diffusivity sums its couplings to the others by the heat flux, and we gave that sum's delta function a Gaussian's standard deviation of 1.3 meV, which is four spacings of the lower half of the modes. The modes have Bose–Einstein statistics, and the structure is frozen at every temperature. Anharmonicity, the long free paths of sound waves, any electrons' heat and a film's interfaces are left out.", "known_error": "It usually reads low, and it failed its check on films. For about 55 bulk oxide glasses at room temperature, it gave a median 0.8 of the measured value, and 0.65 to 1.1 for eight in ten. About a quarter of those were measured as diffusivities, which we multiplied by our own heat capacities. For 19 oxide and nitride films the median was 0.8 too, but that range was 0.5 to 1.6, and it predicted the changes between one laboratory's films no better than assuming none. In–Zn and In–Ga–Zn oxides read 0.45 to 0.75, and no oxide of Hf or Zr could be checked. Other temperatures are nearly unchecked, and the cold values can be much lower still, as Si₃N₄'s was at 100 K.", "at_300_k_w_per_m_k": 0.816, "along_x_y_and_z_at_300_k_w_per_m_k": [0.877, 0.902, 0.669], "by_temperature_w_per_m_k": {"100 K": 0.411, "150 K": 0.569, "200 K": 0.679, "250 K": 0.758, "300 K": 0.816, "400 K": 0.893, "500 K": 0.94, "600 K": 0.97}}, "dielectric_response": {"method": "Perturbation theory in r²SCAN+rVV10 by our DFT code, on a shifted 2×2×2 mesh, with the ions' part from the harmonic modes at Γ. One soft mode can dominate that part in a cell.", "known_error": "These weren't themselves checked against measurements. In 356 oxide cells both constants were a median 2% above those of a method in VASP, whose static constant erred by about 25% against measured oxides. That one was 1.6 to 1.8 times too high for five of nine films with much La or Zr, and only 0.4 to 0.6 of the four highest measured constants, those of Nb₂O₅, SrTa₂O₆, LaLuO₃ and a bismuth borate.", "electronic_dielectric_constant": 3.42, "static_dielectric_constant": 12.8, "mean_born_charges_e": {"La": 4.13, "O": -2.08, "Si": 3.57, "Ti": 4.47, "Zr": 4.75}}, "run_times": ["r²SCAN+rVV10 relaxation, perturbation theory with a field and Allen–Feldman sums in our DFT code (96 atoms): 417 s on 16 vCPUs (AMD EPYC)."]}